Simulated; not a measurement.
{"formula": "Ti3Mn2Cu", "space_group": "P4/mmm", "property": "surface energy and work function", "of": {"face": "(1 0 1)", "termination": "TiMn, with TiCu at 0.96 Å beneath it as cut"}, "method": {"name": "r²SCAN on a slab", "program": "dft", "known_error": "In our r²SCAN tests on four faces of Fe and Ni, work functions were 0.25 to 1.0 eV too low, and Fe's mean surface energy matched measurement; other magnets' are untested."}, "notes": ["The slab was started in the crystal's magnetic order, and no other was tried at the face.", "The surface stress is rough: in our test on one face of a metal, it went from 0.8 to 1.9 N/m with the mesh and the thickness.", "The moments are sizes, for each element's outermost atoms, however deep those lie. Each is within a sphere whose radius is about 0.4 of its atom's shortest bond, so a change in that bond at the face changes the value by that alone.", "The cut breaks 26.7 Ti–Mn (2.65 to 2.66 Å), 13.3 Ti–Cu (2.67 Å), 13.3 Ti–Ti (3.04 to 3.17 Å), 10.0 Mn–Mn (3.04 to 3.10 Å) and 3.3 Cu–Cu (3.04 Å) bonds per nm², for the two new faces together.", "The slab is bare and stoichiometric. A learned potential (PET-OMat) chose its cut and starting positions, from which r²SCAN relaxed it. A reconstruction may have been missed, and no other thickness was tried.", "The remaining notes are on the crystal's structure and ground state.", "r²SCAN can give a metal moments that are too large, or that the real one lacks, and can choose the wrong order."], "structure": {"cell": {"a": 3.037, "c": 9.39}, "sites": [["Ti", "1a", 0, 0, 0], ["Ti", "2g", 0, 0, 0.3312], ["Mn", "2h", 0.5, 0.5, 0.1648], ["Cu", "1d", 0.5, 0.5, 0.5]], "relaxed_in": "r²SCAN", "starting_structure": "a calculated one from the Open Quantum Materials Database", "slab": {"atoms": 24, "thickness_A": 11.6, "surface_cell": {"a": 3.04, "b": 9.87, "gamma": 90.0}}}, "values": {"surface_energy_J_per_m2": 1.86, "work_function_eV": 3.56, "tensile_surface_stress_averaged_over_directions_N_per_m": 1.5, "outer_atoms_move_out_from_slab_middle_A": {"Ti": -0.26, "Mn": 0.06}, "moment_within_spheres_of_topmost_atoms_μB": {"Mn": 3.98, "Ti": 1.15}, "their_moment_within_spheres_in_the_crystal_μB": {"Mn": 2.65, "Ti": 0.72}}, "ground_state": {"method": "r²SCAN", "program": "dft", "energy_above_hull_meV_per_atom": 21, "magnetic_order": "ferrimagnetic"}, "run_times": {"this_property": ["The learned potential PET-OMat, first guess at the structure, which DFT may not use (6 atoms): 8 s on 4 vCPUs (AMD EPYC).", "The learned potential PET-OMat, screening and relaxations of candidate slabs, 3 runs (at most 96 atoms): from 45 s (1 face) to 3.8 min (14 faces) on 16 vCPUs, summing to 5.6 min.", "r²SCAN relaxation in a fixed cell, 4 runs (spin-polarised, cell with vacuum): from 26 s (12 atoms, 144 k-points, 7 steps) to 18 min (48 atoms, 24 k-points, 15 steps) on 16 vCPUs, summing to 22 min.", "r²SCAN single point, 8 runs (spin-polarised): from 11 s (6 atoms, 2,268 k-points) to 3.7 min (48 atoms, 54 k-points, cell with vacuum) on 16 vCPUs, summing to 12 min.", "Together these used 11 vCPU-hours.", "These runs were for 4 cuts of its faces together."]}}